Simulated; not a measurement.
{"formula": "MgZn2O3", "space_group": "Imm2", "property": "band gap under pressure", "method": {"name": "r²SCAN, from cells of slightly less and more volume with the shape and atoms relaxed, at 0 K", "program": "dft", "known_error": "In our tests of r²SCAN on nine mostly stiff crystals without moments, the gap's dE/d ln V was on average 1.0 eV from the measured one and its dE/dP 7 meV per GPa, though a soft crystal's error per GPa can be many times that."}, "notes": ["The remaining notes are on the crystal's structure and ground state.", "The gap of an oxide of Zn, Cd, In or tetravalent Sn in r²SCAN is often half the real one."], "structure": {"cell": {"a": 3.231, "b": 9.662, "c": 4.536}, "sites": [["Mg", "2a", 0, 0, 0], ["Zn", "4d", 0, 0.3333, 0.9961], ["O", "2b", 0, 0.5, 0.7443], ["O", "4d", 0, 0.1656, 0.7481]], "relaxed_in": "r²SCAN", "starting_structure": "a calculated one from the Alexandria database"}, "values": {"gap_slope_with_pressure_meV_per_GPa": 16.9, "gap_slope_with_log_volume_eV": -2.38, "least_direct_gap_slope_with_log_volume_eV": -2.38, "hydrostatic_bulk_modulus_GPa": 141}, "ground_state": {"method": "r²SCAN", "program": "dft", "energy_above_hull_meV_per_atom": 47, "band_gap_eV": 1.99, "magnetic_order": "none"}, "notes_on_the_results": {"notes": ["With 2% less and more volume (steps of 0.02 in ln V), and the shape and atoms relaxed, the pressure changes by +2.94 and −2.70 GPa, which is a bulk modulus of 141 GPa. Each 1% of volume changes a by 0.32%, b by 0.33% and c by 0.36%.", "The r²SCAN gap changes by +48 meV when squeezed and by −48 meV when stretched, so dE/d ln V is −2.38 eV and dE/dP is 16.9 meV per GPa.", "The gap stays direct, so the least direct gap has nearly the same slope."]}, "run_times": {"this_property": ["r²SCAN relaxation in a fixed cell, 8 runs (6 atoms, 540 k-points): from 8 s (2 steps) to 24 s (4 steps) on 4 vCPUs (AMD EPYC), summing to 1.7 min.", "r²SCAN single point with band energies, 3 runs (6 atoms, 128 k-points, bands at 78 k-points): 5 to 7 s each on 4 vCPUs (AMD EPYC), summing to 19 s.", "Together these used 8.0 vCPU-minutes."]}}